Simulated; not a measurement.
{"formula": "TaWMo6", "space_group": "P4/mmm", "property": "relaxed structure and formation energy", "method": {"name": "r²SCAN", "program": "dft", "known_error": "On alloys and other crystals with few anions or none in our tests, it missed measured formation enthalpies by 0.05 eV per atom and volumes by 1.5% on average. Its competing phases and elements may have used any of our builds. Put on one zero, their energies agreed within 0.13 meV per atom in nine of ten, but about one magnetic run in fifty ended in another state."}, "notes": ["A learned potential took the relaxation's first steps, and DFT finished it. No distortion of lower symmetry was looked for, except any that an order of spins or orbitals brings, so the crystal may be unstable against one.", "The values with spin–orbit coupling rest on a further run, with no atom moved. All the others leave it out.", "The hull is built from a list of measured and predicted phases of these elements, in the same method. Most of those were relaxed by a learned potential and then loosely by DFT, which in a few left the potential's cell as it was.", "In our tests the cohesive energies of 22 transition metals missed by 0.4 eV per atom on average, and a compound carries its elements' errors in proportion.", "The states at the Fermi level are averaged over about 0.1 eV.", "A label such as Mo1 counts that element's sites, in the structure's order.", "The formation energy is relative to bcc Ta, bcc W and bcc Mo.", "Our list of phases has no other structure of this formula, so none was compared."], "values": {"formation_energy_eV_per_atom": -0.07, "energy_above_hull_meV_per_atom": 6, "cohesive_energy_eV_per_atom": 6.28, "band_gap_eV": 0.0, "states_at_fermi_level_per_eV_per_atom": 0.41, "unenhanced_sommerfeld_coefficient_mJ_per_K2_per_mol_of_atoms": 0.95, "density_g_per_cm3": 12.27, "volume_Å3_per_atom": 15.92, "magnetic_order": "none", "formation_energy_with_spin_orbit_eV_per_atom": -0.068, "band_gap_with_spin_orbit_eV": 0.0, "states_at_fermi_level_with_spin_orbit_per_eV_per_atom": 0.41, "dimensions_of_bonding": 3, "is_polar": false, "nearest_neighbours_Å": {"Mo–Mo": 2.74, "W–Mo": 2.74, "Ta–Mo": 2.75}, "neighbours": {"Ta": "14 Mo (8 at 2.75 and 6 at 3.17 Å)", "W": "14 Mo (8 at 2.74 and 6 at 3.17 Å)", "Mo1": "8 Mo at 2.74 Å, 4 W at 3.17 Å and 2 Ta at 3.17 Å", "Mo2": "8 Mo at 2.75 Å, 4 Ta at 3.17 Å and 2 W at 3.17 Å", "Mo3": "2 W at 2.74 Å, 10 Mo (4 at 2.74 to 2.75 and 6 at 3.14 to 3.20 Å) and 2 Ta at 2.75 Å"}, "lowest_mixture_of_other_formulas": [{"formula": "Ta3Mo17", "space_group": "C2/m", "share_of_atoms": 0.643, "formation_energy_eV_per_atom": -0.086, "structure_is_from": "our own calculations"}, {"formula": "TaW5Mo6", "space_group": "Immm", "share_of_atoms": 0.3, "formation_energy_eV_per_atom": -0.059, "structure_is_from": "Alexandria"}, {"formula": "TaMo15", "space_group": "Pm-3m", "share_of_atoms": 0.057, "formation_energy_eV_per_atom": -0.037, "structure_is_by_analogy": true}], "energy_above_that_mixture_meV_per_atom": 6}, "structure": {"cell": {"a": 4.481, "c": 6.342}, "sites": [["Ta", "1a", 0, 0, 0], ["W", "1d", 0.5, 0.5, 0.5], ["Mo", "1b", 0, 0, 0.5], ["Mo", "1c", 0.5, 0.5, 0], ["Mo", "4i", 0, 0.5, 0.2525]], "relaxed_in": "r²SCAN", "before_relaxation": {"source": "a calculated one from the Open Quantum Materials Database", "space_group": "P4/mmm", "cell": {"a": 4.498, "c": 6.365}, "sites": [["Ta", "1a", 0, 0, 0], ["W", "1d", 0.5, 0.5, 0.5], ["Mo", "1b", 0, 0, 0.5], ["Mo", "1c", 0.5, 0.5, 0], ["Mo", "4i", 0, 0.5, 0.2523]]}}, "notes_on_the_results": {"notes": ["The relaxed crystal is itself among the listed phases, one from OQMD.", "No lower state came from starting with parallel spins."]}, "run_times": {"relaxation_and_ground_state": ["The learned potential PET-MAD, first guess at the structure, which DFT may not use (8 atoms): 14 s on 4 vCPUs (Intel Xeon).", "r²SCAN single point, 5 runs (8 atoms): from 6 s (256 k-points, light settings) to 11 s (256 k-points, spin-polarised, light settings) on 4 vCPUs (AMD EPYC), summing to 47 s.", "r²SCAN relaxation (8 atoms, 294 k-points, 5 steps): 15 s on 4 vCPUs (AMD EPYC).", "r²SCAN relaxation (8 atoms, 720 k-points, 4 steps): 5 s on 16 vCPUs (AMD EPYC).", "r²SCAN single point with band energies (8 atoms, 360 k-points, bands at 186 k-points): 17 s on 4 vCPUs (AMD EPYC).", "r²SCAN single point with density of states (8 atoms, 245 k-points, 1,960-point k-mesh for the density of states): 13 s on 4 vCPUs (AMD EPYC).", "r²SCAN+SOC single point with density of states (8 atoms, 245 k-points, 1,960-point k-mesh for the density of states): 21 s on 16 vCPUs (AMD EPYC).", "Together these used 14 vCPU-minutes."]}}